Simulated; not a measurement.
{"formula": "Ba8Ag2Zn", "space_group": "C2/m", "property": "a calculation that gave no result", "of": {"calculation": "a calculation under pressure"}, "method": {"name": "a calculation under pressure, for the crystal as relaxed in r²SCAN", "program": "The DFT code for the ground state"}, "notes": ["The remaining notes are on the crystal's structure and ground state.", "r²SCAN can give a metal moments that are too large, or that the real one lacks, and can choose the wrong order."], "caution": "Some of these results are doubtful; see the notes after them.", "structure": {"cell": {"a": 21.678, "b": 5.868, "c": 8.102, "beta": 102.96}, "sites": [["Ba", "4i", 0.0872, 0, 0.4258], ["Ba", "4i", 0.1643, 0, 0.974], ["Ba", "4i", 0.288, 0, 0.6649], ["Ba", "4i", 0.4596, 0, 0.1916], ["Ag", "4i", 0.3065, 0, 0.2607], ["Zn", "2a", 0, 0, 0]], "relaxed_in": "r²SCAN", "starting_structure": "a calculated one from the Alexandria database"}, "ground_state": {"method": "r²SCAN", "program": "dft", "energy_above_hull_meV_per_atom": 47, "magnetic_order": "ferromagnetic"}, "notes_on_the_results": {"notes": ["Those differ slightly, which adds to the error of any difference between the runs, and can by itself fail a check.", "It was stopped before it finished."]}, "run_times": {"this_calculation": ["r²SCAN relaxation in a fixed cell, with its SCF unconverged, 5 runs (44 atoms, 60 k-points, spin-polarised): 2.3 to 4.7 h each on 16 vCPUs (Intel Xeon), summing to 18 h.", "r²SCAN relaxation in a fixed cell, 5 runs (44 atoms, 60 k-points, spin-polarised): from 6.6 h (6 steps) to 8.2 h (5 steps) on 16 vCPUs (Intel Xeon), summing to 38 h.", "r²SCAN relaxation in a fixed cell, 4 runs (44 atoms, 60 k-points, spin-polarised): from 2.0 h to 3.5 h (both of those: 3 steps) on 32 vCPUs (Intel Xeon), summing to 12 h.", "r²SCAN relaxation in a fixed cell (44 atoms, 60 k-points, spin-polarised, 2 steps): 27 min on 16 vCPUs (Intel Xeon).", "Together these used 1260 vCPU-hours."]}}